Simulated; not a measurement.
{"formula": "Pu2H4Se", "space_group": "R-3m", "property": "Bader charges", "method": {"name": "r²SCAN, with Bader's analysis of the density", "program": "our DFT code", "known_error": "In our tests on over 100 crystals, our DFT code's and VASP's mean charges of an element differed by 0.01 e in the median, and by about 0.3 e at most, in perchlorates, where our DFT code's match a calculation with all the electrons."}, "notes": ["A Bader charge is not an oxidation state: in a salt it's usually smaller, and in an alloy it also counts how the atoms share the space.", "Our own script averages the atoms' charges, and gives any maximum of the density on a bond between two like atoms of a non-metal or metalloid to those atoms.", "The values leave out spin–orbit coupling.", "The remaining notes are on the crystal's structure and ground state.", "A partly filled 5f shell has several states in r²SCAN, and a calculation can end in one that is up to 0.1 eV per atom above the lowest, with another gap and another ranking of the magnetic orders.", "r²SCAN puts the filled 5f levels of plutonium too high and the empty ones too low, so the real gap may be much wider than r²SCAN's.", "The ground state's two gaps alone don't show whether spin–orbit coupling has inverted the bands.", "With spin–orbit coupling a gap in r²SCAN is usually too narrow, unless the bands are inverted, so it needn't be nearer the real one than the gap without.", "r²SCAN can choose the wrong magnetic order, or give one to a crystal that really has none."], "caution": "The crystal's structure or ground state is in some doubt; see the notes after the results.", "structure": {"cell": {"a": 3.864, "c": 21.888}, "sites": [["Pu", "6c", 0, 0, 0.2415], ["H", "6c", 0, 0, 0.1368], ["H", "6c", 0, 0, 0.4349], ["Se", "3a", 0, 0, 0]], "relaxed_in": "r²SCAN", "starting_structure": "a calculated one from the Alexandria database"}, "values": {"mean_charges_e": {"Pu": 1.76, "H": -0.59, "Se": -1.16}, "mean_basin_volumes_Å3": {"Pu": 19.3, "H": 7.3, "Se": 26.5}}, "ground_state": {"method": "r²SCAN", "program": "our DFT code", "energy_above_hull_meV_per_atom": 0, "magnetic_order": "antiferromagnetic"}, "notes_on_the_results": {"notes": ["The remaining notes are on the crystal's structure and ground state.", "The ground state's moments on plutonium are the spins alone, without the orbital moments that spin–orbit coupling brings. The real moments on plutonium, and their order, may be quite different, or they may vanish."]}, "run_times": {"this_property": ["Our DFT code, r²SCAN single point with Bader charges (7 atoms, 400 k-points, spin-polarised): 62 s on 4 vCPUs (Intel Xeon)."]}}